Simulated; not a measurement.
{"property": "hyperfine couplings of a paramagnetic defect, as ESR and ENDOR would see them", "host": "wurtzite AlN", "formula": "AlN", "defect": "Tc on a site of Al", "symbol": "Tc_Al", "charge": 1, "spin_S": "1/2", "method": "Every coupling is calculated by DFT, and not measured, in the plane-wave PAW program VASP 6.6.1 (a patched build), with the tensors as in Szász, Hornos, Marsman and Gali (Phys. Rev. B 88, 075202). Each is under its method's name: the screened hybrid HSE06; DD-PBE0, an unscreened hybrid with a share of 1/ε∞ = 0.236 of exact exchange (with ε∞ from r²SCAN in our DFT code); the meta-GGA r²SCAN; or the GGA PBEsol. With less exact exchange a trapped carrier tends to spread further. The cell has 160 sites, on r²SCAN's lattice from our DFT code, with the Γ point alone, a cutoff of 400 eV and the PAW files Al_GW, N and Tc_sv_GW. The starting structure and the spin came from an earlier search over sites, shapes and spins, in r²SCAN and HSE06 in our DFT code. HSE06 relaxed it at that spin, aiming at forces under 0.05 eV/Å. Each method was then made self-consistent at that one structure and spin, from HSE06's orbitals. To show the one k-point's error, which is probably smaller in the hybrids, PBEsol was also run on a 2×2×2 Monkhorst–Pack mesh. The contact term includes VASP's perturbative term for the core's polarisation at N and Tc, which VASP finds with a GGA's potential in every method. It leaves out the frozen core's polarisation at Al. The calculation is scalar-relativistic, with no spin–orbit coupling, and so has no g shift and no orbital term. It has no vibrations either. Nuclear spins, moments and abundances are from EasySpin's table, after Stone (IAEA INDC(NDS)-0658 and 0650).", "lab_check": "For transition-metal guests' own nuclei, the method missed its check against 28 measured couplings: HSE06's median error in a coupling's size was 39%, with 8 within 30%. DD-PBE0's was 39%, r²SCAN's 51% and PBEsol's 48%. Even the 16 d³ and d⁵ ions of V to Fe, which have little orbital moment, were all too small in size in HSE06, by 30 to 57%. The 5 d⁷ and d⁸ ions of Co, Ni and Cu, whose orbital term is left out, were all too large, by 15 to 216%. For nuclei other than transition-metal guests' own, the method passed its check against 73 measured couplings of 45 centres: HSE06's median error in a coupling's size was 7%, with 65 within 30%. DD-PBE0's was 7%, r²SCAN's 10% and PBEsol's 19%. HSE06's median error in 16 measured quadrupole couplings' sizes was 8%, and 58 of 71 centres had the point group of their source's model. Signs weren't checked, and many of the measured values were read from abstracts or from others' tables. Another 8 measured centres have no finished calculation.", "known_error": "In tests in HSE06 on a few centres, the largest coupling of the atom with the most spin changed by up to 7% in a cell twice as large (5 centres, in SiC, AlN, Si₃N₄ and HfO₂), by up to 3% with a higher cutoff and finer grids (9 centres), and by under 1% when relaxed further (10). In the first two of those tests, weaker couplings changed by up to 11% and 6%. All of those were at the Γ point. For five more centres in smaller cells of InGaZnO₄, In₂O₃ and ZnO, three of them at a mean-value point, the higher cutoff and finer grids changed none by over 4%. In narrower gaps the spin reaches further, and the errors are larger: for Se⁺ in Si, in PBEsol, 512 sites on a mesh changed the nearest Si's coupling by about 20%, and a weaker one by over a factor of two. Each PAW file was tested on a few small radicals or free ions, against all-electron X2C in PySCF in the same functional, with the coupling's operator by our own code. Each isotope below has VASP's error in a for the worst test with s-like spin, and for the worst with pure p or d spin, whose a comes from polarisation alone, where there was such a test. Those errors are percentages of the all-electron HSE06 value, and a positive one lies on the side away from zero. With p or d spin, much of r²SCAN's and PBEsol's difference from HSE06 in a is this error in the core's treatment, so b and the atoms' spins compare the functionals more fairly. The field gradients weren't tested in that way. Quadrupole couplings of B, Zn, Ga, Ge and In may be somewhat off. Searching 47 defects again, with three times the random moves, found a state that was over 0.1 eV lower at 5 of their 154 stable charges (3%), all in oxides.", "definitions": "Couplings are for H = S·A·I, with the state's whole spin S, and include the sign of the isotope's magnetic moment. The isotropic part a is the contact term. The axial part b is half of the dipolar principal value of largest size, so an axial tensor has a + 2b along its axis and a − b across it. At g = 2, 28.0 MHz splits a line by 1 mT. Vzz is the electric field gradient's principal value of largest size, and η is |Vxx − Vyy|/|Vzz|. In the methods other than HSE06, b and Vzz are from the principal values whose axes lie nearest to HSE06's. An atom's spin is the net spin, in electrons, of all the space that is nearer to it than to any other atom, so a vacancy's is shared among its neighbours. The parts by angular momentum are those within its PAW sphere, which misses much of a diffuse orbital and can take in some of a neighbour's. Places are in Å from the defect's middle. They and the axes are in the Cartesian frame of the primitive cell below. A small v is a vacancy.", "notes": ["Spin lies in the d shell of Tc. Except in high-spin d⁵ and octahedral d³, the missing orbital term can change its couplings by up to a factor of three, or even their sign.", "The quadrupole coupling of Al may be somewhat too small, through its PAW file."], "structure_in_HSE06": {"in_words": "One Tc lies on a 4-fold site of Al, with 4 N at 1.90 to 2.07 Å.", "atoms_as_element_x_y_z_spin": ["Tc 0.00 0.00 0.00 0.80", "N -1.61 0.93 -0.38 0.07", "N 0.07 -1.92 -0.39 0.02", "N 1.69 0.90 -0.39 0.02", "N 0.05 -0.02 2.07 0.03"]}, "spin_on_all_atoms_by_element": {"HSE06": {"Al": 0.05, "N": 0.15, "Tc": 0.8}, "DD-PBE0": {"Al": 0.05, "N": 0.16, "Tc": 0.8}, "r²SCAN": {"Al": 0.05, "N": 0.18, "Tc": 0.77}, "PBEsol": {"Al": 0.07, "N": 0.21, "Tc": 0.72}, "PBEsol on the mesh": {"Al": 0.07, "N": 0.21, "Tc": 0.72}}, "isotopes": {"⁹⁹Tc": {"I": "9/2", "γ/2π_MHz/T": 9.629, "Q_barn": -0.129, "natural_abundance_percent": 0.0, "tests_on_radicals": {"with pure d spin": {"all_electron_a_in_HSE06_MHz": -621, "VASP's_error_percent": {"HSE06": 1, "r²SCAN": 2, "PBEsol": 0}}}}, "²⁷Al": {"I": "5/2", "γ/2π_MHz/T": 11.103, "Q_barn": 0.1466, "natural_abundance_percent": 100.0, "tests_on_radicals": {"with s-like spin": {"all_electron_a_in_HSE06_MHz": 640, "VASP's_error_percent": {"HSE06": -1, "r²SCAN": -5, "PBEsol": 0}}, "with pure p spin": {"all_electron_a_in_HSE06_MHz": -118, "VASP's_error_percent": {"HSE06": 4, "r²SCAN": 11, "PBEsol": -4}}, "VASP's_error_in_b_in_HSE06_percent": 0}}, "¹⁴N": {"I": "1", "γ/2π_MHz/T": 3.078, "Q_barn": 0.02044, "natural_abundance_percent": 99.632, "tests_on_radicals": {"with s-like spin": {"all_electron_a_in_HSE06_MHz": 127, "VASP's_error_percent": {"HSE06": 2, "r²SCAN": 13, "PBEsol": 5}}, "with pure p spin": {"all_electron_a_in_HSE06_MHz": 26.2, "VASP's_error_percent": {"HSE06": 6, "r²SCAN": 67, "PBEsol": 22}}, "VASP's_error_in_b_in_HSE06_percent": 3}}}, "about_the_shells": "No symmetry was imposed on the runs. The approximate point group has those of the crystal's operations that keep the nearby atoms within 0.07 Å (0.2 Å in a flexible network, if its bonds match), and the main spins and their couplings within 15%, in HSE06 or on a mesh if one was run. Spins and tensors are averaged over it, since the supercell and its k-point often have less symmetry than the defect. Where they split like nuclei by more than that, the group found is too low. A shell is the nuclei of one element that lie about as far from the defect's middle and whose principal values match within about 5% of the largest, by symmetry or by chance. Its values are their mean, and its place, neighbours and axis are those of one of them. Only the defect's own atoms, those with the most spin and the most strongly coupled are given, and none that lies nearly as close to the defect's image in the next cell. The values are for one frozen structure, whose spin can be gathered on fewer atoms than ESR finds. A real centre that hops or tunnels between like distortions shows their average, and one on another of the host's sites may differ.", "approximate_point_group": "Cs", "shells": [{"nucleus": "⁹⁹Tc", "count": 1, "role": "the defect's own and the one with the most spin in HSE06", "place_Å": "0.00 0.00 0.00", "neighbours": "4 N at 1.90 to 2.07 Å", "spin_on_each_atom": {"HSE06": 0.798, "DD-PBE0": 0.795, "r²SCAN": 0.771, "PBEsol": 0.722, "PBEsol on the mesh": 0.722}, "spin_in_its_sphere_in_HSE06": {"s": 0.004, "p": -0.002, "d": 0.746}, "isotropic_a_MHz": {"HSE06": -285, "DD-PBE0": -295, "r²SCAN": -274, "PBEsol": -189, "PBEsol on the mesh": -187}, "core's_part_of_a_in_HSE06_MHz": -73.9, "axial_b_MHz": {"HSE06": 114, "DD-PBE0": 113, "r²SCAN": 97.1, "PBEsol": 110, "PBEsol on the mesh": 110}, "principal_values_in_HSE06_MHz": [-481, -315, -57.5], "axis_of_b_in_HSE06": "0.68 -0.39 -0.62", "quadrupole_coupling_eQVzz/h_MHz": {"HSE06": -45.1, "DD-PBE0": -44.9, "r²SCAN": -41.3, "PBEsol": -40.7, "PBEsol on the mesh": -40.8}, "η_in_HSE06": 0.11}, {"nucleus": "²⁷Al", "count": 1, "place_Å": "-1.55 0.90 -2.32", "from_the_nearest_atom_with_the_most_spin_Å": 2.93, "neighbours": "4 N at 1.86 to 1.95 Å", "spin_on_each_atom": {"HSE06": 0.01, "DD-PBE0": 0.01, "r²SCAN": 0.011, "PBEsol": 0.013, "PBEsol on the mesh": 0.013}, "spin_in_its_sphere_in_HSE06": {"s": 0.003, "p": 0.004, "d": 0.003}, "isotropic_a_MHz": {"HSE06": 29.2, "DD-PBE0": 29.6, "r²SCAN": 31.9, "PBEsol": 34.8, "PBEsol on the mesh": 34.6}, "axial_b_MHz": {"HSE06": 2.3, "DD-PBE0": 2.32, "r²SCAN": 2.39, "PBEsol": 2.52, "PBEsol on the mesh": 2.53}, "principal_values_in_HSE06_MHz": [33.8, 27.3, 26.5], "axis_of_b_in_HSE06": "-0.01 0.00 1.00", "quadrupole_coupling_eQVzz/h_MHz": {"HSE06": 8.17, "DD-PBE0": 8.19, "r²SCAN": 7.96, "PBEsol": 8.07, "PBEsol on the mesh": 8.02}, "η_in_HSE06": 0.46}, {"nucleus": "²⁷Al", "count": 2, "place_Å": "-1.53 -2.76 0.24", "from_the_nearest_atom_with_the_most_spin_Å": 3.16, "neighbours": "4 N at 1.87 to 1.91 Å", "spin_on_each_atom": {"HSE06": 0.006, "DD-PBE0": 0.006, "r²SCAN": 0.006, "PBEsol": 0.007, "PBEsol on the mesh": 0.007}, "spin_in_its_sphere_in_HSE06": {"s": 0.002, "p": 0.003, "d": 0.001}, "isotropic_a_MHz": {"HSE06": 15.5, "DD-PBE0": 15.7, "r²SCAN": 17.0, "PBEsol": 17.7, "PBEsol on the mesh": 17.9}, "axial_b_MHz": {"HSE06": 1.72, "DD-PBE0": 1.73, "r²SCAN": 1.79, "PBEsol": 1.89, "PBEsol on the mesh": 1.88}, "principal_values_in_HSE06_MHz": [19.0, 14.0, 13.6], "axis_of_b_in_HSE06": "0.80 0.54 -0.25", "quadrupole_coupling_eQVzz/h_MHz": {"HSE06": 3.91, "DD-PBE0": 3.92, "r²SCAN": 3.8, "PBEsol": 3.93, "PBEsol on the mesh": 3.93}, "η_in_HSE06": 0.64}, {"nucleus": "²⁷Al", "count": 1, "place_Å": "-1.51 0.88 2.71", "from_the_nearest_atom_with_the_most_spin_Å": 3.22, "neighbours": "4 N at 1.89 to 1.91 Å", "spin_on_each_atom": {"HSE06": 0.005, "DD-PBE0": 0.005, "r²SCAN": 0.005, "PBEsol": 0.007, "PBEsol on the mesh": 0.007}, "spin_in_its_sphere_in_HSE06": {"s": 0.001, "p": 0.003, "d": 0.001}, "isotropic_a_MHz": {"HSE06": 11.0, "DD-PBE0": 11.2, "r²SCAN": 12.5, "PBEsol": 12.5, "PBEsol on the mesh": 13.1}, "axial_b_MHz": {"HSE06": 1.69, "DD-PBE0": 1.71, "r²SCAN": 1.75, "PBEsol": 1.98, "PBEsol on the mesh": 1.97}, "principal_values_in_HSE06_MHz": [14.4, 9.67, 8.89], "axis_of_b_in_HSE06": "0.82 -0.47 -0.32", "quadrupole_coupling_eQVzz/h_MHz": {"HSE06": -1.59, "DD-PBE0": -1.6, "r²SCAN": -1.61, "PBEsol": -1.71, "PBEsol on the mesh": -1.75}, "η_in_HSE06": 0.83}, {"nucleus": "²⁷Al", "count": 2, "place_Å": "-3.13 -0.04 0.25", "from_the_nearest_atom_with_the_most_spin_Å": 3.14, "neighbours": "4 N at 1.86 to 1.92 Å", "spin_on_each_atom": {"HSE06": 0.004, "DD-PBE0": 0.004, "r²SCAN": 0.005, "PBEsol": 0.005, "PBEsol on the mesh": 0.005}, "spin_in_its_sphere_in_HSE06": {"s": 0.001, "p": 0.002, "d": 0.001}, "isotropic_a_MHz": {"HSE06": 6.46, "DD-PBE0": 6.58, "r²SCAN": 8.88, "PBEsol": 6.27, "PBEsol on the mesh": 6.41}, "axial_b_MHz": {"HSE06": 1.15, "DD-PBE0": 1.16, "r²SCAN": 1.26, "PBEsol": 1.2, "PBEsol on the mesh": 1.2}, "principal_values_in_HSE06_MHz": [8.76, 5.56, 5.07], "axis_of_b_in_HSE06": "0.85 0.53 -0.04", "quadrupole_coupling_eQVzz/h_MHz": {"HSE06": 5.33, "DD-PBE0": 5.34, "r²SCAN": 5.12, "PBEsol": 5.2, "PBEsol on the mesh": 5.16}, "η_in_HSE06": 0.53}, {"nucleus": "²⁷Al", "count": 2, "place_Å": "0.05 -1.87 -2.31", "from_the_nearest_atom_with_the_most_spin_Å": 2.97, "neighbours": "4 N at 1.87 to 1.92 Å", "spin_on_each_atom": {"HSE06": 0.002, "DD-PBE0": 0.002, "r²SCAN": 0.003, "PBEsol": 0.003, "PBEsol on the mesh": 0.003}, "spin_in_its_sphere_in_HSE06": {"s": 0.001, "p": 0.001}, "isotropic_a_MHz": {"HSE06": 6.65, "DD-PBE0": 6.78, "r²SCAN": 7.22, "PBEsol": 8.24, "PBEsol on the mesh": 8.44}, "axial_b_MHz": {"HSE06": 0.89, "DD-PBE0": 0.89, "r²SCAN": 0.86, "PBEsol": 0.96, "PBEsol on the mesh": 0.96}, "principal_values_in_HSE06_MHz": [8.42, 6.0, 5.54], "axis_of_b_in_HSE06": "-0.04 0.38 0.93", "quadrupole_coupling_eQVzz/h_MHz": {"HSE06": 5.06, "DD-PBE0": 5.07, "r²SCAN": 4.93, "PBEsol": 5.0, "PBEsol on the mesh": 4.94}, "η_in_HSE06": 0.8}, {"nucleus": "¹⁴N", "count": 1, "place_Å": "-1.61 0.93 -0.38", "from_the_nearest_atom_with_the_most_spin_Å": 1.9, "neighbours": "1 Tc at 1.90 Å and 3 Al at 1.92 to 1.95 Å", "spin_on_each_atom": {"HSE06": 0.07, "DD-PBE0": 0.07, "r²SCAN": 0.081, "PBEsol": 0.08, "PBEsol on the mesh": 0.081}, "spin_in_its_sphere_in_HSE06": {"p": 0.035}, "isotropic_a_MHz": {"HSE06": -1.09, "DD-PBE0": -1.14, "r²SCAN": 2.54, "PBEsol": -1.34, "PBEsol on the mesh": -1.34}, "core's_part_of_a_in_HSE06_MHz": -3.0, "axial_b_MHz": {"HSE06": 4.02, "DD-PBE0": 4.02, "r²SCAN": 3.95, "PBEsol": 4.15, "PBEsol on the mesh": 4.17}, "principal_values_in_HSE06_MHz": [6.95, -5.64, -4.59], "axis_of_b_in_HSE06": "-0.19 0.11 0.98", "quadrupole_coupling_eQVzz/h_MHz": {"HSE06": 0.7, "DD-PBE0": 0.7, "r²SCAN": 0.75, "PBEsol": 0.61, "PBEsol on the mesh": 0.6}, "η_in_HSE06": 0.49}, {"nucleus": "¹⁴N", "count": 2, "place_Å": "0.07 -1.92 -0.39", "from_the_nearest_atom_with_the_most_spin_Å": 1.96, "neighbours": "3 Al at 1.90 to 1.92 Å and 1 Tc at 1.96 Å", "spin_on_each_atom": {"HSE06": 0.021, "DD-PBE0": 0.021, "r²SCAN": 0.024, "PBEsol": 0.031, "PBEsol on the mesh": 0.031}, "spin_in_its_sphere_in_HSE06": {"s": -0.001, "p": 0.006}, "isotropic_a_MHz": {"HSE06": -1.84, "DD-PBE0": -1.85, "r²SCAN": -0.41, "PBEsol": -1.43, "PBEsol on the mesh": -1.43}, "core's_part_of_a_in_HSE06_MHz": -0.6, "axial_b_MHz": {"HSE06": 1.89, "DD-PBE0": 1.88, "r²SCAN": 1.84, "PBEsol": 1.93, "PBEsol on the mesh": 1.91}, "principal_values_in_HSE06_MHz": [-4.4, -3.06, 1.93], "axis_of_b_in_HSE06": "-0.68 -0.17 0.72", "quadrupole_coupling_eQVzz/h_MHz": {"HSE06": -1.32, "DD-PBE0": -1.32, "r²SCAN": -1.34, "PBEsol": -1.28, "PBEsol on the mesh": -1.29}, "η_in_HSE06": 0.85}], "agreement_between_methods": {"about": "Each is against HSE06. The overlap is 1 − Σ|s − s′|/Σ(|s| + |s′|) over all atoms, and is 1 where their spins are the same. The counts and the mean are over the shells above that have a principal value of 5 MHz or more in HSE06, and the mean is of the changes' sizes, in the principal value whose axis lies nearest to that of HSE06's largest. DD-PBE0 has nearly HSE06's share of exact exchange in this host, so their agreement is little test.", "DD-PBE0": {"overlap_of_the_atoms'_spins": 1.0, "shells_with_the_same_sign_of_a": "7 of 7", "same_strongest_shell": true, "mean_change_in_the_largest_principal_value_percent": 1}, "r²SCAN": {"overlap_of_the_atoms'_spins": 0.97, "shells_with_the_same_sign_of_a": "6 of 7", "same_strongest_shell": true, "mean_change_in_the_largest_principal_value_percent": 17}, "PBEsol": {"overlap_of_the_atoms'_spins": 0.92, "shells_with_the_same_sign_of_a": "7 of 7", "same_strongest_shell": true, "mean_change_in_the_largest_principal_value_percent": 13}}, "host_crystal": {"space_group": "P6_3mc", "primitive_cell_Å": ["3.1071 0.0000 0.0000", "-1.5536 2.6908 0.0000", "0.0000 0.0000 4.9789"], "supercell_matrix": [[-4, 0, 0], [1, -2, 2], [2, 5, 0]], "nearest_image_Å": 12.4}, "run_times": ["a rough start in PBEsol or PBEsol+U, an HSE06 relaxation, and the couplings in HSE06 and then in the three other methods, and in PBEsol on a mesh, in VASP (160 atoms): 6,501 s on 16 vCPUs (AMD EPYC)."]}